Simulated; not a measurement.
{"series": "TaBr5* + Si* → TaBr4* + SiBr* on TaSi₂(10-12)", "what_changes": "the layer that covers the face", "about": "These values are gathered from the members' own records, and the series may have further members that aren't given here. A pair of members is compared in the methods that have both. The methods disagree on it if two put it in opposite orders, each by more than any stated margin, and it's otherwise too close to tell if one is within that margin. Signs are counted likewise. A percentage is null where the mean size is within the margin. Agreement between methods doesn't show that they're right.", "quantities": [{"quantity": "the top above the reactants, in eV", "methods_and_checks": ["Plane-wave PAW DFT. rev-vdW-DF2 made the structures and vibrations, from starts that learned potentials proposed, and r²SCAN+rVV10, optB88-vdW and RPBE are single points on those structures. optB88-vdW is close kin to rev-vdW-DF2, so their agreement shows little. RPBE has no dispersion, so it binds large fragments too weakly, to the slab and to each other. A star marks what is adsorbed. Energies are electronic, with no zero-point energy unless they say so. PET-MAD ran with D3 dispersion. A covered cell keeps its whole layer, and no barrier to getting through that is counted. Against 15 barriers of small molecules on Ru, Rh, Ir and NiAl, derived from measurements (three are those of functionals that match molecular beams, one of them RPBE), the mean absolute error was 0.41 eV (46% of the mean size) in rev-vdW-DF2, 0.50 (55%) in r²SCAN+rVV10, 0.35 (39%) in optB88-vdW and 0.16 (18%) in RPBE. On average rev-vdW-DF2 put the 7 from the gas 0.56 eV (77%) too low, the 5 splittings on the surface 0.29 eV (31%) too low and the 3 recombinations 0.28 eV (22%) too high. In rev-vdW-DF2, 29 differences between them of over 0.2 eV (0.87 on average) were 58% off, and 86% had the right sign. So rev-vdW-DF2 missed our pass mark (0.2 eV and 25%, with differences under 50% off and 85% right in sign). RPBE met it. Trends between faces are barely tested. No measured case had a halogen, a precursor or a large ligand, or was on Mo or a silicide. That check is of clean faces. Among spectators only two values were checked, water's binding among O on Ru and CO's barrier to burning among O on Rh (with 0.44 of a layer, against the measured 0.5), and the mean absolute error was 0.18 eV (20% of the mean size) in rev-vdW-DF2, 0.33 (37%) in r²SCAN+rVV10, 0.18 (21%) in optB88-vdW and 0.27 (30%) in RPBE. These are too few for a pass."], "members": [{"member": "none", "rev-vdW-DF2": 1.11, "r²SCAN+rVV10": 1.26, "optB88-vdW": 1.05, "RPBE": 1.38}, {"member": "Si*, 18 in the cell, or 11.8 a nm²", "note": "Its own record lists doubts.", "rev-vdW-DF2": 0.69, "r²SCAN+rVV10": 0.83, "optB88-vdW": 0.69, "RPBE": 0.4}], "agreement": {"margin": 0.05, "all methods but RPBE": {"on_each_member's_sign": {"agree": 2, "disagree": 0}, "on_each_pair's_order": {"agree": 1, "disagree": 0}}, "all methods": {"on_each_member's_sign": {"agree": 2, "disagree": 0}, "on_each_pair's_order": {"agree": 1, "disagree": 0}}, "r²SCAN+rVV10 against rev-vdW-DF2": {"on_each_member's_sign": {"agree": 2, "disagree": 0}, "on_each_pair's_order": {"agree": 1, "disagree": 0}, "mean_difference": 0.145, "mean_absolute_difference_as_percent_of_the_mean_size": 16.1, "mean_absolute_difference_in_changes_between_members_as_percent_of_their_mean_size": 2.4}, "optB88-vdW against rev-vdW-DF2": {"on_each_member's_sign": {"agree": 2, "disagree": 0}, "on_each_pair's_order": {"agree": 1, "disagree": 0}, "mean_difference": -0.03, "mean_absolute_difference_as_percent_of_the_mean_size": 3.3, "mean_absolute_difference_in_changes_between_members_as_percent_of_their_mean_size": 14.3}, "RPBE against rev-vdW-DF2": {"on_each_member's_sign": {"agree": 2, "disagree": 0}, "on_each_pair's_order": {"agree": 1, "disagree": 0}, "mean_difference": -0.01, "mean_absolute_difference_as_percent_of_the_mean_size": 31.1, "mean_absolute_difference_in_changes_between_members_as_percent_of_their_mean_size": 133.3}}}]}